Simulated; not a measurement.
{"formula": "Ag2CrO4", "space_group": "Fd-3m", "property": "elastic stiffness", "method": {"name": "r²SCAN, from the stresses under strains of about 1% with the atoms relaxed, at 0 K", "program": "dft", "known_error": "In our tests of r²SCAN on semiconductors and insulators without moments, the bulk modulus was typically 6% from the measured one (167 crystals), and the shear modulus 4%, mostly too high (57)."}, "notes": ["The constants are the independent ones, in Voigt's notation.", "The first three moduli are a polycrystal's, as Hill's means of Reuss's and Voigt's bounds, and they give the sound speeds and the Debye temperature. The hydrostatic bulk modulus is a single crystal's, in the limit of zero pressure. The minimum conductivity is Cahill's estimate of what vibrations alone would carry in the same solid fully disordered, at high temperature, and isn't the crystal's.", "An elastically stable crystal can still have unstable vibrations.", "The remaining notes are on the crystal's structure and ground state.", "The gap in r²SCAN is typically 20 to 30% too narrow, by our tests."], "structure": {"origin_choice": 2, "cell": {"a": 8.991}, "sites": [["Ag", "16c", 0, 0, 0], ["Cr", "8b", 0.375, 0.375, 0.375], ["O", "32e", 0.2686, 0.2686, 0.2686]], "relaxed_in": "r²SCAN", "starting_structure": "a guess, made by putting other elements into another crystal's structure, and relaxing or resizing it with learned potentials"}, "values": {"bulk_modulus_GPa": 95.0, "shear_modulus_GPa": 15.0, "young_modulus_GPa": 42.7, "poisson_ratio": 0.43, "elastically_stable": true, "elastic_constants_GPa": {"C11": 112, "C12": 86.3, "C44": 16.5}, "density_g_per_cm3": 6.06, "hydrostatic_bulk_modulus_GPa": 95.0, "bulk_modulus_bounds_GPa": [95.0, 95.0], "shear_modulus_bounds_GPa": [14.9, 15.1], "universal_anisotropy_index": 0.08, "bulk_over_shear_modulus": 6.34, "young_moduli_along_x_y_z_GPa": [37.3, 37.3, 37.3], "linear_compressibilities_along_x_y_z_per_TPa": [3.51, 3.51, 3.51], "longitudinal_sound_speed_km_per_s": 4.35, "transverse_sound_speed_km_per_s": 1.57, "mean_sound_speed_km_per_s": 1.79, "debye_temperature_K": 226, "minimum_lattice_thermal_conductivity_W_per_m_K": 0.76}, "measured": ["Measured on Ag2CrO4 (Pnma): bulk modulus 52 GPa (powder, 295 K, X-ray diffraction in a diamond-anvil cell to 3.5 GPa).", "Measured on Ag2CrO4 (Pnma): density 5.6 g/cm³.", "Measured on Ag2CrO4 (Pnma): density 5.63 g/cm³ (298 K)."], "ground_state": {"method": "r²SCAN", "program": "dft", "energy_above_hull_meV_per_atom": 0, "magnetic_order": "none"}, "run_times": {"this_property": ["r²SCAN relaxation in a fixed cell for the elastic constants, 2 runs (14 atoms, 5×5×5 k-mesh): 11 s (6 steps) and 12 s (5 steps) on 16 vCPUs (AMD EPYC).", "r²SCAN relaxation in a fixed cell for the elastic constants (14 atoms, 5×5×5 k-mesh, 1 step): 9 s on 4 vCPUs (AMD EPYC).", "Together these used 6.7 vCPU-minutes."]}}